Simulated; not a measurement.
{"formula": "Li3Cu4CoO8", "space_group": "C2/m", "property": "relaxed structure and formation energy", "method": {"name": "r²SCAN+U (U = 2.3 eV on Co)", "program": "dft", "known_error": "On oxides and halides with a U in our tests, it missed measured formation enthalpies by 0.03 eV per atom and volumes by 1% on average. Its competing phases and elements may have used any of our builds. Put on one zero, their energies agreed within 0.13 meV per atom in nine of ten, but about one magnetic run in fifty ended in another state."}, "notes": ["A learned potential took the relaxation's first steps, and DFT finished it. No distortion of lower symmetry was looked for, except any that an order of spins or orbitals brings, so the crystal may be unstable against one.", "The hull is built from a list of measured and predicted phases of these elements, in the same method. Most of those were relaxed by a learned potential and then loosely by DFT, which in a few left the potential's cell as it was.", "The energies of the metals with a U, and of O₂, F₂ and Cl₂, each have a shift that is fitted to measured formation enthalpies.", "The states at the Fermi level are averaged over about 0.1 eV.", "A label such as Li1 counts that element's sites, in the structure's order.", "The formation energy is relative to bcc Li, fcc Cu, Co's fitted energy and O₂'s fitted energy.", "Our list of phases has no other structure of this formula, so none was compared.", "The relaxed crystal is itself among the listed phases, one from the Materials Project.", "r²SCAN binds monovalent Cu in oxides too weakly against divalent Cu and the metal, by about 0.1 eV for each Cu atom in our test against measurement. So it makes Cu₂O unstable against CuO and Cu, though the real one is stable.", "r²SCAN+U can choose the wrong magnetic order, or give one to a crystal that really has none."], "caution": "Some of these results are doubtful; see the notes after them.", "structure": {"cell": {"a": 10.669, "b": 5.57, "c": 5.508, "beta": 119.2}, "sites": [["Li", "2a", 0, 0, 0], ["Li", "4f", 0.25, 0.25, 0.5], ["Cu", "2b", 0, 0.5, 0], ["Cu", "2c", 0, 0, 0.5], ["Cu", "4e", 0.25, 0.25, 0], ["Co", "2d", 0, 0.5, 0.5], ["O", "4i", 0.2062, 0, 0.7394], ["O", "4i", 0.2938, 0, 0.2615], ["O", "8j", 0.0264, 0.2673, 0.2705]], "relaxed_in": "r²SCAN+U (U = 2.3 eV on Co)", "before_relaxation": {"source": "a calculated one from the Materials Project", "space_group": "C2/m", "cell": {"a": 10.658, "b": 5.659, "c": 5.546, "beta": 119.27}, "sites": [["Li", "2a", 0, 0, 0], ["Li", "4f", 0.25, 0.25, 0.5], ["Cu", "2b", 0, 0.5, 0], ["Cu", "2c", 0, 0, 0.5], ["Cu", "4e", 0.25, 0.25, 0], ["Co", "2d", 0, 0.5, 0.5], ["O", "4i", 0.206, 0, 0.7414], ["O", "4i", 0.2947, 0, 0.2622], ["O", "8j", 0.0268, 0.2697, 0.2719]]}}, "values": {"formation_energy_eV_per_atom": -1.263, "energy_above_hull_meV_per_atom": 50, "band_gap_eV": 0.0, "states_at_fermi_level_per_eV_per_atom": 0.26, "unenhanced_sommerfeld_coefficient_mJ_per_K2_per_mol_of_atoms": 0.6, "density_g_per_cm3": 5.37, "volume_Å3_per_atom": 8.93, "magnetic_order": "ferromagnetic", "kind_of_order_is_decided_in_this_method": true, "net_moment_μB_per_formula_unit": 1.73, "dimensions_of_bonding": 3, "is_polar": false, "nearest_neighbours_Å": {"Cu–O": 1.89, "Co–O": 1.92, "Li–O": 2.03}, "neighbours": {"Li1": "6 O (4 at 2.03 and 2 at 2.74 Å) [LiO₆ octahedron, uneven bonds, angles 84 to 96°; 2 more O at 3.16 Å]", "Li2": "6 O (2 at 2.09 and 4 at 2.12 Å) [LiO₆ octahedron, angles 79 to 101°]", "Cu1": "6 O (4 at 1.89 and 2 at 2.74 Å) [CuO₄ square, angles 87 to 93°; 2 more O at 3.16 Å]", "Cu2": "6 O (2 at 1.94 and 4 at 2.06 Å) [CuO₆ octahedron]", "Cu3": "6 O (4 at 1.89 and 2 at 2.58 Å) [CuO₄ square, angles 85 to 95°]", "Co": "6 O (4 at 1.92 and 2 at 1.94 Å) [CoO₆ octahedron, angles 85 to 95°]", "O1": "4 Cu (2 at 1.89, 1 at 1.94 and 1 at 2.74 Å) and 2 Li at 2.12 Å", "O2": "2 Cu at 1.89 Å, 1 Co at 1.94 Å and 3 Li (2 at 2.12 and 1 at 2.74 Å)", "O3": "3 Cu (1 at 1.89, 1 at 2.06 and 1 at 2.58 Å), 1 Co at 1.92 Å and 2 Li at 2.03 and 2.09 Å"}, "shortest_distances_of_other_pairs_Å": {"Li–Cu": 2.75, "Cu–Co": 2.75, "Li–Li": 2.78, "Cu–Cu": 2.78, "Li–Co": 3.01}, "lowest_mixture_of_other_formulas": [{"formula": "LiCuO2", "space_group": "P2_1/c", "share_of_atoms": 0.5, "formation_energy_eV_per_atom": -1.354, "structure_is_from": "OQMD"}, {"formula": "CuO", "space_group": "C2/c", "share_of_atoms": 0.25, "formation_energy_eV_per_atom": -0.845, "structure_is_from": "the Materials Project"}, {"formula": "LiCoO2", "space_group": "R-3m", "share_of_atoms": 0.25, "formation_energy_eV_per_atom": -1.699, "structure_is_from": "the Materials Project"}], "energy_above_that_mixture_meV_per_atom": 50}, "notes_on_the_results": {"notes": ["Through its 6 O, Li1 shares edges with 4 Li and 8 Cu, and corners with 6 Co. Through its 6 O, Li2 shares edges with 4 Li, 6 Cu and 2 Co, and corners with 6 Cu. Through their 6 O, Cu1 and Cu2 each share edges with 6 Li, 4 Cu and 2 Co, and corners with 6 Cu (Cu–O–Cu 165 to 171°). Through its 6 O, Cu3 shares edges with 4 Li, 6 Cu and 2 Co, and corners with 6 Li. Through its 6 O, Co shares edges with 4 Li and 8 Cu, and corners with 6 Li.", "Occupations of the d shells' natural orbitals, out of 1 for each spin, with U = 2.3 eV on Co: Co, 0.99 × 3, 0.34, 0.33 in both spins.", "The crystal comes out as a metal with its U, which suits insulators: a U favours moments, and an order of charges or orbitals that would open a gap can be missed."]}, "run_times": {"relaxation_and_ground_state": ["The learned potential PET-OMat, first guess at the structure, which DFT may not use (16 atoms): 6 s on 4 vCPUs (AMD EPYC).", "r²SCAN+U single point, 8 runs (16 atoms): from 25 s to 1.8 min (both of those: 72 k-points, spin-polarised) on 4 vCPUs (Intel Xeon), summing to 6.9 min.", "r²SCAN+U single point, 39 runs (spin-polarised): from 8 s (16 atoms, 180 k-points, light settings) to 2.4 min (32 atoms, 400 k-points) on 16 vCPUs, summing to 24 min.", "r²SCAN+U search for the lowest filling of the orbitals, 2 runs (16 atoms, 16 k-points, spin-polarised, light settings): 4.1 to 10 min each on 4 vCPUs (Intel Xeon).", "r²SCAN+U relaxation, 6 runs (spin-polarised): from 38 s (16 atoms, 256 k-points, 8 steps) to 2.3 min (32 atoms, 128 k-points, 7 steps) on 16 vCPUs (Intel Xeon), summing to 7.0 min.", "r²SCAN+U single point with band energies (16 atoms, 800 k-points, bands at 398 k-points, spin-polarised): 71 s on 16 vCPUs (Intel Xeon).", "Together these used 9.9 vCPU-hours."]}}